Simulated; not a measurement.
{"formula": "Rb2Ce(BO3)2", "space_group": "R-3m", "property": "relaxed structure and formation energy", "method": {"name": "r²SCAN", "program": "dft", "known_error": "On oxides and halides in our tests, it missed measured formation enthalpies by 0.07 eV per atom and volumes by 1% on average. Its competing phases and elements may have used any of our builds. Put on one zero, their energies agreed within 0.13 meV per atom in nine of ten, but about one magnetic run in fifty ended in another state."}, "notes": ["A learned potential took the relaxation's first steps, and DFT finished it. No distortion of lower symmetry was looked for, except any that an order of spins or orbitals brings, so the crystal may be unstable against one.", "The hull is built from a list of measured and predicted phases of these elements, in the same method. Most of those were relaxed by a learned potential and then loosely by DFT, which in a few left the potential's cell as it was.", "The formation energy is relative to bcc Rb, fcc Ce, α-rhombohedral B and O₂ molecules.", "Our list of phases has no other structure of this formula, so none was compared.", "The gap in r²SCAN is typically 20 to 30% too narrow, by our tests."], "values": {"formation_energy_eV_per_atom": -2.77, "energy_above_hull_meV_per_atom": 19, "cohesive_energy_eV_per_atom": 5.94, "band_gap_eV": 1.57, "gap_is_direct": true, "least_direct_gap_eV": 1.57, "density_g_per_cm3": 4.3, "volume_Å3_per_atom": 15.06, "magnetic_order": "none", "dimensions_of_bonding": 3, "is_polar": false, "nearest_neighbours_Å": {"B–O": 1.38, "Ce–O": 2.25, "Rb–O": 2.95}, "neighbours": {"Rb": "9 O (6 at 2.95 and 3 at 3.16 Å)", "Ce": "6 O at 2.25 Å [CeO₆ octahedron]", "B": "3 O at 1.38 Å", "O": "1 B at 1.38 Å, 1 Ce at 2.25 Å and 3 Rb (2 at 2.95 and 1 at 3.16 Å)"}, "shortest_distances_of_other_pairs_Å": {"Rb–B": 3.35, "Rb–Rb": 3.57, "Rb–Ce": 3.92}, "lowest_mixture_of_other_formulas": [{"formula": "RbBO2", "space_group": "R-3c", "share_of_atoms": 0.727, "formation_energy_eV_per_atom": -2.44, "structure_is_from": "the Materials Project"}, {"formula": "CeO2", "space_group": "Fm-3m", "share_of_atoms": 0.273, "formation_energy_eV_per_atom": -3.718, "structure_is_from": "the Materials Project"}], "energy_above_that_mixture_meV_per_atom": 19}, "structure": {"cell": {"a": 5.534, "c": 18.742}, "sites": [["Rb", "6c", 0, 0, 0.2091], ["Ce", "3a", 0, 0, 0], ["B", "6c", 0, 0, 0.4041], ["O", "18h", 0.144, 0.856, 0.5954]], "relaxed_in": "r²SCAN", "before_relaxation": {"source": "a calculated one from the Alexandria database", "space_group": "R-3m", "cell": {"a": 5.577, "c": 19.259}, "sites": [["Rb", "6c", 0, 0, 0.2103], ["Ce", "3a", 0, 0, 0], ["B", "6c", 0, 0, 0.4024], ["O", "18h", 0.144, 0.856, 0.597]]}}, "notes_on_the_results": {"notes": ["Through its 6 O, Ce shares corners with 6 B. Through its 3 O, B shares corners with 3 Ce. That count leaves out Rb.", "No moments survive from a start with parallel spins.", "The band gap is direct, at Γ."]}, "run_times": {"relaxation_and_ground_state": ["The learned potential PET-MAD, first guess at the structure, which DFT may not use (11 atoms): 15 s on 4 vCPUs (Intel Xeon).", "r²SCAN single point, 2 runs (11 atoms): 7 s (4×4×4 k-mesh, spin-polarised) and 26 s (245 k-points) on 4 vCPUs.", "r²SCAN relaxation (11 atoms, 4×4×4 k-mesh, 5 steps): 12 s on 4 vCPUs (Intel Xeon).", "r²SCAN single point with band energies, 2 runs (11 atoms, 4×4×4 k-mesh): 4 s (bands at 3 k-points) and 26 s (bands at 50 k-points) on 4 vCPUs (Intel Xeon).", "Together these used 6.0 vCPU-minutes."]}}